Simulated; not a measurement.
{"formula": "CoRu2Ga3", "space_group": "P4/mmm", "property": "magnetocrystalline anisotropy and orbital moments", "method": {"name": "r²SCAN with spin–orbit coupling, in the projected form, by second variation, summed by tetrahedra", "program": "dft", "known_error": "On 20 ferromagnetic metals in our tests, given their measured structures and orders, it had the measured easy direction for 16 and the anisotropy constant within a factor of two for 10, but another order can reverse its sign. r²SCAN has no unique form for spins that can tilt. On 60 random magnets with small cells, in the DFT code but with smearing, older PAW data and coarser k-meshes, the spin–orbit part in its multicollinear form, which we trust less, differed from the projected form's by a median of 21%, and had the other sign for 6. In the projected form, second variation came within 10% of self-consistent runs for 56 of the 58 of those that had both."}, "notes": ["In the calculated order, spins are opposed in half of the Co–Co pairs at 2.97 Å and in all at 4.20 Å. The real crystal's pattern can be another.", "The anisotropy is for 0 K, and includes the dipolar energy. We haven't tested the orbital moments against measurements.", "The remaining notes are on the crystal's structure and ground state.", "r²SCAN puts the magnetic metals Cr, Fe and Co too low in energy beside many of their compounds, so one that has been made can seem unstable, most of all where that element is among its competing phases.", "r²SCAN can give a metal moments that are too large, or that the real one lacks, and can choose the wrong order."], "caution": "The crystal's structure or ground state is in some doubt; see the notes after the results.", "structure": {"cell": {"a": 2.967, "c": 8.819}, "sites": [["Co", "1a", 0, 0, 0], ["Ru", "2g", 0, 0, 0.326], ["Ga", "1d", 0.5, 0.5, 0.5], ["Ga", "2h", 0.5, 0.5, 0.1581]], "relaxed_in": "r²SCAN", "starting_structure": "a calculated one from the Alexandria database"}, "values": {"anisotropy_constant_MJ_per_m3": 0.091, "anisotropy_energy_meV_per_magnetic_atom": 0.044, "easy_axis": "a", "hard_axis": "b", "direction_is_clear_of_the_k_point_error": true, "orbital_moments_μB": {"spins along a": {"Co": 0.045, "Ru": 0.009}, "spins along c": {"Co": 0.052, "Ru": 0.003}}}, "ground_state": {"method": "r²SCAN", "program": "dft", "energy_above_hull_meV_per_atom": 54, "magnetic_order": "antiferromagnetic"}, "notes_on_the_results": {"notes": ["Spin–orbit coupling is added to the collinear state by second variation. In r²SCAN the spin moments within atomic spheres are Co ±0.93, Ru ±0.04 μB.", "The easiest direction is a. Spins along c cost 0.044 meV per magnetic atom more, and along b, the hardest, 0.108. The barrier between the first two is K = 0.091 MJ/m³, to within about 0.014 from the k-points and how they are summed. The order has less symmetry than the crystal, and this is for the domain whose spins are reversed by the shortest step along b and kept by that along a.", "In meV per magnetic atom, the energy along c less that along a is made of +0.0398 from spin–orbit coupling in second variation with smearing, +0.0013 from removing the smearing and +0.0030 from the dipolar fields between the atoms (without a sample's shape). Half the change in each element's spin–orbit energy is Co +0.0478, Ru −0.0090, Ga −0.0019. That splits what two elements cause together equally between them, and would add up to the first part if second order were exact.", "Orbital moments are means over a site's atoms, projected on orthogonalised (Löwdin) atomic orbitals, in second variation, and positive where parallel to the atom's spin.", "The dipolar part is summed over the spin density of the run without spin–orbit coupling. It leaves out each atom's field on itself, taking an atom to be all the points that lie nearest to it.", "In its projected form, r²SCAN sees the spin density only along the direction that is being tested, so a tilt of the spins away from that direction has no exchange field.", "The finest k-mesh has 2,808 points. The directions' energies are summed on it by tetrahedra, which have no smearing but converge more slowly with the k-mesh. The density, the spin and orbital moments and the elements' shares have a Gaussian smearing of 0.1 eV. The PAW data and the cutoff, of 561 eV, are the defaults of the DFT code.", "The remaining notes are on the crystal's structure and ground state.", "In its magnetic order, a distortion strains the crystal by up to 0.6%, which is averaged out in the structure that is given."]}, "run_times": {"this_property": ["r²SCAN single point (12 atoms, 351 k-points, spin-polarised): 31 s on 8 vCPUs (Intel Xeon).", "NumPy and SciPy, dipolar sum over the spin density: 7 s on 8 vCPUs (Intel Xeon).", "r²SCAN single point with force-theorem magnetic anisotropy, continued from the converged state (12 atoms, 351 k-points, 2,808-point k-mesh for the non-self-consistent bands, spin-polarised): 8.3 min on 8 vCPUs (Intel Xeon).", "Together these used 72 vCPU-minutes."]}}